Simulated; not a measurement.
{"formula": "InGa2N3", "space_group": "Cc", "property": "electric field gradients and quadrupole couplings", "method": {"name": "r²SCAN", "program": "dft", "known_error": "In our tests on 74 crystals, 83 quadrupole couplings of various elements lay typically 10% from the measured ones, and within 25% four times in five, though small ones can be far off."}, "notes": ["The gradients are for atoms at rest. Vzz is the tensor's principal value of largest size. A coupling is the size of eQVzz/h, for the isotope's tabulated quadrupole moment Q (Stone, IAEA, INDC(NDS)-0833, 2021). A site's number counts its element's sites in the structure's order.", "Spin–orbit coupling is left out, which can move the gradients at and beside In. In our tests it moved some heavy elements' by next to nothing, and Bi's in Bi₂Se₃ by over half.", "The remaining notes are on the crystal's structure and ground state.", "The gap in r²SCAN is typically 20 to 30% too narrow, by our tests."], "caution": "Some of these results are doubtful; see the notes after them.", "values": {"sites": {"In": {"Vzz_1e21_V_per_m2": 2.24, "asymmetry": 0.46, "isotope": "115In", "quadrupole_coupling_size_MHz": 41.8, "highest_NQR_line_MHz": 6.84}, "Ga1": {"Vzz_1e21_V_per_m2": -1.99, "asymmetry": 0.27, "Vzz_axis": "at 42° to its shortest bond (to N)", "isotope": "69Ga", "quadrupole_coupling_size_MHz": 8.22, "highest_NQR_line_MHz": 4.16}, "Ga2": {"Vzz_1e21_V_per_m2": -1.56, "asymmetry": 0.77, "Vzz_axis": "at 32° to its shortest bond (to N)", "isotope": "69Ga", "quadrupole_coupling_size_MHz": 6.44, "highest_NQR_line_MHz": 3.53}, "N1": {"Vzz_1e21_V_per_m2": 0.59, "asymmetry": 0.89, "isotope": "14N", "quadrupole_coupling_size_MHz": 0.294, "highest_NQR_line_MHz": 0.286}, "N2": {"Vzz_1e21_V_per_m2": 0.65, "asymmetry": 0.74, "isotope": "14N", "quadrupole_coupling_size_MHz": 0.321, "highest_NQR_line_MHz": 0.3}, "N3": {"Vzz_1e21_V_per_m2": 0.58, "asymmetry": 0.13, "isotope": "14N", "quadrupole_coupling_size_MHz": 0.288, "highest_NQR_line_MHz": 0.225}}}, "structure": {"cell": {"a": 5.701, "b": 9.916, "c": 5.679, "beta": 109.04}, "sites": [["In", "4a", 0, 0.0869, 0], ["Ga", "4a", 0.0009, 0.4173, 0.9982], ["Ga", "4a", 0.4985, 0.2455, 0.9978], ["N", "4a", 0.359, 0.4033, 0.1035], ["N", "4a", 0.3635, 0.2354, 0.6303], ["N", "4a", 0.3991, 0.0815, 0.1325]], "relaxed_in": "r²SCAN", "starting_structure": "a calculated one from the Alexandria database"}, "ground_state": {"method": "r²SCAN", "program": "dft", "energy_above_hull_meV_per_atom": 37, "magnetic_order": "none"}, "notes_on_the_results": {"notes": ["By Löwdin's projections, Ga1's p orbital along the axis of Vzz holds 0.49 electrons, and the two across it 0.48 each on average; Ga2's p orbital along the axis of Vzz holds 0.49 electrons, and the two across it 0.48 each on average. These counts move charge from anions to cations, so they compare only between sites with like neighbours, and to about 0.03 electron. In our tests an imbalance of under 0.2 electron followed the gradient poorly.", "Where the asymmetry is near 1, Vzz's sign and axis say little.", "The remaining notes are on the crystal's structure and ground state.", "Another structure of this formula, one from the Materials Project in space group Cmc2_1, lies 25 meV per atom below the crystal."]}, "run_times": {"this_property": ["r²SCAN single point with electric field gradients (12 atoms, 294 k-points): 31 s on 4 vCPUs (AMD EPYC).", "r²SCAN single point (12 atoms, 294 k-points): 37 s on 4 vCPUs (AMD EPYC).", "Together these used 4.5 vCPU-minutes."]}}